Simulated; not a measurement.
{"title": "First ligand exchange, on chlorinated α-Al₂O₃(0001), with 5.1 terminal Cl and 5.1 bridging OH per nm²: ZnEt₂ binds at O–H and loses Et as C₂H₆", "sort": "first ligand exchange", "process": "Steps of this sort occur in a precursor's half-cycle of atomic layer deposition. These molecules and this surface are one of many combinations that were calculated for comparison, and need not be a working process.", "equation": "O–H* + ZnEt₂ → O–ZnEt* + C₂H₆", "notation": "A star marks what is bound to the surface. Et is ethyl.", "surface": "chlorinated α-Al₂O₃(0001), with 5.1 terminal Cl and 5.1 bridging OH per nm²", "molecules": ["ZnEt₂, diethylzinc (DEZ)", "C₂H₆, ethane"], "series": [{"series": "on several surfaces: ZnEt₂ binds at X–H and loses Et as C₂H₆", "what_changes": "the surface", "here": "chlorinated α-Al₂O₃(0001), with 5.1 terminal Cl and 5.1 bridging OH per nm²"}], "method": {"slab": "The slab was cut from the bulk crystal, with 4 Al–O₃–Al layers, of which the lowest is held. One HCl was split at each outer Al. Its back has the same ending, which is held too. The cell has r²SCAN+rVV10's own lattice constants. For this record DFT relaxed all but the 49 held atoms of the slab's 168 (Al₅₆H₁₄O₈₄Cl₁₄), in a periodic cell of 12.58 by 12.58 Å at 120° (1.37 nm²) that is 30 Å high.", "dft": "Plane-wave PAW DFT in our DFT code, with a cutoff of 540 eV (around which the plane waves fade out), the Γ point alone, Gaussian smearing of 0.01 eV and a dipole correction. Each gas is one molecule in a box, at the same cutoff. Structures were converged on r²SCAN+rVV10's own forces, to 0.03 eV/Å unless a doubt says otherwise, by our optimiser, in which a learned potential only chooses the next point. Each energy is then a single point with a search for lower electronic states, magnetic ones included. The values in HSE06-D3(BJ), rev-vdW-DF2, RPBE and ωB97M-V are such single points on r²SCAN+rVV10's structures, and not those methods' own minima or saddles. RPBE has no dispersion term, so can put a state that dispersion binds, as it does a large adsorbed molecule, far too high.", "search": "Paths were searched with the potential PET-MAD (PET-MAD-S 1.6, learned from r²SCAN without spin), with D3(BJ) added. From 12 choices of reacting atoms it relaxed 217 poses with the bonds half made, tried to climb from 33 of them to saddles, and drove the bonds from 20 other starts, and found 7 paths, repeats included. The choices were of these sorts: at an OH bonded to three Al, with that group's own hydrogen; at an O atom bonded to three Al, with the proton of a neighbour, an OH bonded to three Al; at an OH bonded to three Al, with that group's own hydrogen, from a start that also touches an O atom bonded to three Al. A second learned potential made 154 further searches for saddles and relaxed 200 poses of the adsorbed gas. 5 of the lowest paths were then tried in DFT. The record gives one that runs downhill from the gas if there is one, and otherwise the lowest, preferring those without side reactions. Each saddle has a negative curvature in DFT, and was followed down on both sides. A lower path, or another reaction altogether, may exist. Any barrier between the gas and the path's start wasn't searched for in DFT.", "zero_point_terms": "They are harmonic, from the vibrations of 19 atoms at and around the reacting bonds, with all the others held. Each is for r²SCAN+rVV10's own states, and needn't suit a method whose value is between others. None is given for a value whose free molecule isn't wholly among those atoms.", "warnings": "The optimiser's points go through the program's interface for dynamics, which can warn of a trajectory's energy whenever the search jumps to an unrelated structure. A real change of electronic state at a given structure shows against its single point, and is then listed as a doubt."}, "known_errors": ["This sort of step missed our check against measurements. Against 4 measured apparent activation energies, of silanes with silica's OH and of water with Al–CH₃, with zero-point terms added, r²SCAN+rVV10 was off by 0.27 eV on average (31% of their mean size), and too low in 2. On the same structures the error was 0.26 eV (30%) in HSE06-D3(BJ), 0.28 eV (33%) in rev-vdW-DF2, 0.48 eV (56%) in RPBE. Of 5 differences over 0.3 eV between those cases, r²SCAN+rVV10 had the right sign in 3, and was off by 0.45 eV (55%) on average. One reference was measured in supercritical CO₂, and one is our slope through two measured rates. No barrier of a metal precursor, or on a nitride, was checked. As a rough test of energies, one molecule's ligand exchanges in r²SCAN+rVV10 released this share of a whole cycle's measured heat, which includes the film's condensation: 72% for Al₂O₃.", "In 97 random steps of this kind, searched with one potential, a second search with twice the tries found a path more than 0.1 eV lower, or one with no barrier, in 16, where barriers averaged 0.9 eV. Three slower ones hadn't ended, and neither search can find a mechanism that wasn't among its routes.", "On our structures, mostly of non-metals, VASP's single points repeated 133 of r²SCAN+rVV10's barriers to 0.008 eV on average (1% of their mean size), and 159 reaction energies to 0.012 eV (1%). A finer k-mesh moved such values by under 0.01 eV on average (under 1%), and by 0.17 eV at most.", "Energies are electronic ones, extrapolated to no smearing, with no zero-point, thermal or entropy terms and no spin–orbit coupling. They hold for this slab and coverage, and the slab's size wasn't varied for this case."], "doubts": ["Some of these results are doubtful; see the notes after them."], "reacting_bonds": {"site_and_mechanism": "at an O atom bonded to three Al, with the proton of a neighbour, an OH bonded to three Al", "bonds_to_form": ["H158–C178", "Zn169–O137"], "bonds_to_break": ["O141–H158", "Zn169–C178"]}, "outcome": "Two saddles were found on the path.", "values": [{"quantity": "barrier"}, {"quantity": "saddle's energy from the gas", "definition": "The energy of saddle 1 less that of the reactants apart. It's negative where the saddle lies below the gas's level.", "eV": null}, {"quantity": "reverse barrier"}, {"quantity": "largest rise", "definition": "Each method's own largest rise from one state to a later one, between the reactants and the products, among the states that it calculated. In r²SCAN+rVV10 it's from intermediate 1 to the products apart.", "eV": {"r²SCAN+rVV10": 0.68, "HSE06-D3(BJ)": 0.71, "rev-vdW-DF2": 0.73, "RPBE": 2.06, "ωB97M-V": 0.83}, "agreement": "The slab's 4 methods with dispersion span 0.15 eV, or 22% of r²SCAN+rVV10's value.", "zero_point_term_to_add_eV": {"r²SCAN+rVV10": -0.05}}, {"quantity": "adsorption energy", "definition": "The energy of the path's start less that of the reactants apart. It's negative where the gas binds, before it reacts. Only places near the reacting sites were searched.", "eV": {"r²SCAN+rVV10": -0.39, "HSE06-D3(BJ)": -0.43, "rev-vdW-DF2": -0.26, "RPBE": 0.91, "ωB97M-V": -0.43}, "agreement": "The slab's 4 methods with dispersion agree on the sign, and span 0.17 eV, or 44% of r²SCAN+rVV10's value. RPBE, without dispersion, has the opposite sign to r²SCAN+rVV10."}, {"quantity": "reaction energy", "definition": "The energy of the products apart less that of the reactants apart. It's negative where the step releases energy. The surface after was relaxed from this path's end, and may not be in its lowest form.", "eV": {"r²SCAN+rVV10": -1.45, "HSE06-D3(BJ)": -1.47, "rev-vdW-DF2": -1.2, "RPBE": -0.23, "ωB97M-V": -1.46}, "agreement": "The slab's 4 methods with dispersion agree on the sign, and span 0.27 eV, or 19% of r²SCAN+rVV10's value. RPBE, without dispersion, has the same sign as r²SCAN+rVV10."}, {"quantity": "reaction energy to the lowest product found", "definition": "The same equation's energy, to the lowest product of a separate search over sites and conformers, which a learned potential proposed and DFT relaxed. No path to that product was calculated. This case's series take this value. Its route or site, before it relaxed: at an OH bonded to three Al, with that group's own hydrogen. In it O145 is bonded to Al152, Al120, Al116 and Zn169; Zn169 is bonded to C178, O145, O134 and Al148.", "eV": {"r²SCAN+rVV10": -1.8, "HSE06-D3(BJ)": -1.82, "rev-vdW-DF2": -1.57, "RPBE": -0.66, "ωB97M-V": -1.78}, "agreement": "The slab's 4 methods with dispersion agree on the sign, and span 0.25 eV, or 14% of r²SCAN+rVV10's value. RPBE, without dispersion, has the same sign as r²SCAN+rVV10."}, {"quantity": "reaction energy before anything leaves", "definition": "The energy of the path's end less that of the reactants apart.", "eV": {"r²SCAN+rVV10": -1.63, "HSE06-D3(BJ)": -1.67, "rev-vdW-DF2": -1.36, "RPBE": -0.1, "ωB97M-V": -1.66}, "agreement": "The slab's 4 methods with dispersion agree on the sign, and span 0.31 eV, or 19% of r²SCAN+rVV10's value. RPBE, without dispersion, has the same sign as r²SCAN+rVV10."}, {"quantity": "desorption energy of what leaves", "definition": "The energy of the products apart less that of the path's end. It includes the surface's relaxation afterwards, and no barrier to it was searched for.", "eV": {"r²SCAN+rVV10": 0.18, "HSE06-D3(BJ)": 0.2, "rev-vdW-DF2": 0.16, "RPBE": -0.13, "ωB97M-V": 0.2}, "agreement": "The slab's 4 methods with dispersion agree on the sign, and span 0.04 eV, or 22% of r²SCAN+rVV10's value. RPBE, without dispersion, has the opposite sign to r²SCAN+rVV10.", "zero_point_term_to_add_eV": {"r²SCAN+rVV10": -0.03}}], "states": {"about": "All of these are r²SCAN+rVV10's, unless a key names another method. An atom's number is its place in the cell, and a bonded neighbour is any atom within about 1.3 times the sum of the covalent radii, which at a saddle can be a mere contact. Energies count from the surface before the step, with any arriving gas far away. An imaginary wavenumber is from DFT's curvature along a direction that the optimiser's model gave, so its size is a lower limit. Stiff vibrations are the harmonic ones above 1300 cm⁻¹, of the atoms around the reacting bonds alone. A slab's gap and edges are those of the whole thin slab at its k-points, surface states and underside included, so they aren't the material's own. Where a molecule has no bound empty level, its LUMO is a state of its box. The dipole is the whole cell's, and is positive where its positive end is on top.", "in_order": [{"state": "the surface before the step", "is": "a minimum", "lengths_Å": {"O141–H158": 0.97}, "stiff_vibrations_per_cm": [3627], "bonded_neighbours_Å": {"O137": "Al154 1.74, Al121 1.78, Al115 1.88", "O141": "H158 0.97, Al151 1.84, Al122 1.93, Al115 2.12", "H158": "O141 0.97"}, "bader_charges_e": {"O137": -1.72, "O141": -1.52, "H158": 0.62}, "gap_eV": {"r²SCAN+rVV10": 5.96, "HSE06-D3(BJ)": 6.88}, "band_edges_from_the_vacuum_eV": {"r²SCAN+rVV10": {"highest_filled": -8.77, "lowest_empty": -2.81}, "HSE06-D3(BJ)": {"highest_filled": -9.45, "lowest_empty": -2.58}}, "dipole_e_Å": -0.01}, {"state": "the arriving gas", "is": "a molecule of ZnC₄H₁₀", "lengths_Å": {"Zn169–C178": 1.93}, "bonded_neighbours_Å": {"Zn169": "C178 1.93, C171 1.93", "C178": "H182 1.10, H183 1.10, C177 1.53, Zn169 1.93"}, "bader_charges_e": {"Zn169": 0.78, "C178": -0.31}, "homo_lumo_gap_eV": {"r²SCAN+rVV10": 5.15, "HSE06-D3(BJ)": 5.59}}, {"state": "the path's start", "is": "a minimum", "energy_eV": -0.39, "lengths_Å": {"H158–C178": 2.29, "Zn169–O137": 4.6, "O141–H158": 0.98, "Zn169–C178": 1.95}, "bonded_neighbours_Å": {"O137": "Al154 1.74, Al121 1.79, Al115 1.89", "O141": "H158 0.98, Al151 1.85, Al122 1.94, Al115 2.19", "H158": "O141 0.98", "Zn169": "C171 1.93, C178 1.95", "C178": "H183 1.09, H182 1.10, C177 1.53, Zn169 1.95"}, "bader_charges_e": {"O137": -1.72, "O141": -1.53, "H158": 0.62, "Zn169": 0.81, "C178": -0.32, "sum over the atoms from the gas": 0.01}, "gap_eV": {"r²SCAN+rVV10": 3.65, "HSE06-D3(BJ)": 4.38}, "dipole_e_Å": 0.27}, {"state": "saddle 1", "is": "a saddle", "energy_eV": 0.26, "lengths_Å": {"H158–C178": 1.48, "Zn169–O137": 3.64, "O141–H158": 1.22, "Zn169–C178": 2.04}, "angles_deg": {"O141–H158–C178": 161, "Zn169–C178–H158": 97, "C178–Zn169–O137": 70}, "imaginary_wavenumber_per_cm": 1208, "bonded_neighbours_Å": {"O137": "Al154 1.73, Al121 1.78, Al115 1.88", "O141": "H158 1.22, Al151 1.80, Al122 1.92, Al115 2.08", "H158": "O141 1.22", "Zn169": "C171 1.94, C178 2.04, Cl168 2.66", "C178": "H182 1.09, H183 1.11, C177 1.53, Zn169 2.04"}, "bader_charges_e": {"O137": -1.72, "O141": -1.59, "H158": 0.5, "Zn169": 0.87, "C178": -0.5}, "gap_eV": {"r²SCAN+rVV10": 4.3, "HSE06-D3(BJ)": 5.07}, "dipole_e_Å": 0.5, "other_bonds_since_the_reactants": "Cl168–Zn169 formed"}, {"state": "intermediate 1", "is": "a minimum", "energy_eV": -2.13, "lengths_Å": {"H158–C178": 1.1, "Zn169–O137": 4.12, "O141–H158": 4.59, "Zn169–C178": 3.16}, "bonded_neighbours_Å": {"O137": "Al154 1.71, Al121 1.77, Al115 1.89", "O141": "Al151 1.72, Al122 1.79, Al115 1.87", "H158": "C178 1.10", "Zn169": "C171 1.94, Cl168 2.33, Cl163 2.62", "C178": "H182 1.09, H183 1.09, H158 1.10, C177 1.52"}, "bader_charges_e": {"O137": -1.72, "O141": -1.72, "H158": -0.05, "Zn169": 0.94, "C178": 0.04}, "gap_eV": {"r²SCAN+rVV10": 4.44, "HSE06-D3(BJ)": 5.23}, "dipole_e_Å": 0.86, "other_bonds_since_the_reactants": "Cl163–Zn169 and Cl168–Zn169 formed"}, {"state": "saddle 2", "is": "a saddle", "energy_eV": -1.62, "lengths_Å": {"H158–C178": 1.09, "Zn169–O137": 2.5, "O141–H158": 4.75, "Zn169–C178": 3.62}, "angles_deg": {"O141–H158–C178": 148, "Zn169–C178–H158": 21, "C178–Zn169–O137": 129}, "imaginary_wavenumber_per_cm": 48, "bonded_neighbours_Å": {"O137": "Al154 1.74, Al121 1.81, Al115 2.06", "O141": "Al151 1.72, Al122 1.79, Al115 1.84", "H158": "C178 1.09", "Zn169": "C171 1.95, Cl168 2.33, Cl163 2.69", "C178": "H182 1.09, H183 1.09, H158 1.09, C177 1.52"}, "bader_charges_e": {"O137": -1.68, "O141": -1.72, "H158": -0.06, "Zn169": 0.94, "C178": 0.06}, "gap_eV": {"r²SCAN+rVV10": 4.28, "HSE06-D3(BJ)": 5.1}, "dipole_e_Å": 0.63, "other_bonds_since_the_reactants": "Cl163–Zn169 and Cl168–Zn169 formed"}, {"state": "the path's end", "is": "a minimum", "energy_eV": -1.63, "lengths_Å": {"H158–C178": 1.09, "Zn169–O137": 2.19, "O141–H158": 4.79, "Zn169–C178": 3.85}, "bonded_neighbours_Å": {"O137": "Al154 1.76, Al121 1.83, Al115 2.17, Zn169 2.19", "O141": "Al151 1.72, Al122 1.79, Al115 1.84", "H158": "C178 1.09", "Zn169": "C171 1.95, O137 2.19, Cl168 2.37", "C178": "H182 1.09, H183 1.09, H158 1.09, C177 1.52"}, "bader_charges_e": {"O137": -1.66, "O141": -1.72, "H158": -0.05, "Zn169": 0.95, "C178": 0.06}, "gap_eV": {"r²SCAN+rVV10": 4.49, "HSE06-D3(BJ)": 5.3}, "dipole_e_Å": 0.5, "other_bonds_since_the_reactants": "Cl168–Zn169 formed"}, {"state": "the surface after the step", "is": "a minimum", "lengths_Å": {"Zn169–O137": 2.18}, "stiff_vibrations_per_cm": [1440, 3013, 3094], "bonded_neighbours_Å": {"O137": "Al154 1.76, Al121 1.83, Al115 2.17, Zn169 2.18", "O141": "Al151 1.72, Al122 1.79, Al115 1.84", "Zn169": "C171 1.95, O137 2.18, Cl168 2.37"}, "bader_charges_e": {"O137": -1.66, "O141": -1.72, "Zn169": 0.95}, "gap_eV": {"r²SCAN+rVV10": 4.51, "HSE06-D3(BJ)": 5.31}, "band_edges_from_the_vacuum_eV": {"r²SCAN+rVV10": {"highest_filled": -7.11, "lowest_empty": -2.6}, "HSE06-D3(BJ)": {"highest_filled": -7.61, "lowest_empty": -2.31}}, "dipole_e_Å": 0.45, "other_bonds_since_the_reactants": "Cl168–Zn169 formed"}, {"state": "the leaving gas", "is": "a molecule of C₂H₆", "lengths_Å": {"H158–C178": 1.09}, "bonded_neighbours_Å": {"H158": "C178 1.09", "C178": "H158 1.09, H182 1.09, H183 1.09, C177 1.52"}, "bader_charges_e": {"H158": -0.02, "C178": 0.06}, "homo_lumo_gap_eV": {"r²SCAN+rVV10": 8.37, "HSE06-D3(BJ)": 8.77}}]}, "structures": {"about": "Positions in Å of the reacting groups and the atoms that hold them, with the vacuum along +z. The slab is periodic in its plane, so two bonded atoms may be printed a cell apart. The minima and saddles are r²SCAN+rVV10's.", "the path's start": "Al115 7.15 -1.04 14.02; Al121 8.13 1.47 14.32; Al122 9.04 -3.19 14.37; O137 6.97 0.42 15.20; O141 8.73 -1.58 15.43; Al151 10.10 -0.44 15.91; Al154 5.52 1.08 15.88; H158 8.14 -1.63 16.22; Cl163 5.38 1.30 17.97; Cl168 10.83 0.20 17.82; Zn169 7.66 0.35 19.75; C170 6.57 2.82 20.93; C171 7.67 1.76 21.06; H172 6.65 3.58 21.70; H173 6.61 3.33 19.96; H174 5.57 2.38 21.01; H175 7.63 1.30 22.06; H176 8.65 2.24 21.00; C177 8.71 -2.24 18.74; C178 7.79 -1.06 18.41; H179 8.91 -2.92 17.90; H180 9.68 -1.92 19.11; H181 8.26 -2.86 19.51; H182 8.14 -0.44 17.56; H183 6.78 -1.39 18.16", "saddle 1": "Al115 7.18 -1.05 14.09; Al121 8.13 1.47 14.32; Al122 9.02 -3.15 14.42; O137 6.97 0.44 15.21; O141 8.68 -1.56 15.44; Al151 10.07 -0.48 15.83; Al154 5.51 1.08 15.87; H158 8.18 -1.38 16.54; Cl163 5.50 1.16 17.98; Cl168 10.81 0.02 17.81; Zn169 8.29 0.30 18.60; C170 7.40 2.30 20.62; C171 8.58 1.50 20.08; H172 7.68 2.89 21.49; H173 7.00 2.99 19.87; H174 6.57 1.65 20.92; H175 8.98 0.84 20.86; H176 9.41 2.17 19.80; C177 8.81 -2.65 18.43; C178 7.81 -1.59 17.96; H179 8.32 -3.54 18.80; H180 9.47 -2.95 17.62; H181 9.46 -2.26 19.22; H182 6.99 -1.99 17.36; H183 7.13 -1.34 18.80", "saddle 2": "Al115 7.22 -1.10 14.09; Al121 8.15 1.50 14.37; Al122 9.02 -3.17 14.34; O137 7.04 0.50 15.39; O141 8.63 -1.62 15.16; Al151 9.90 -0.62 15.72; Al154 5.46 1.04 15.86; H158 7.15 -0.92 19.62; Cl163 5.17 0.56 17.93; Cl168 9.65 -0.67 17.91; Zn169 7.84 0.79 17.75; C170 6.80 3.46 18.76; C171 7.80 2.33 18.95; H172 6.89 4.20 19.56; H173 6.95 4.04 17.84; H174 5.77 3.11 18.75; H175 7.57 1.80 19.88; H176 8.82 2.70 19.04; C177 8.45 -2.00 20.99; C178 7.17 -1.24 20.67; H179 8.43 -2.37 22.02; H180 8.58 -2.85 20.32; H181 9.33 -1.36 20.89; H182 6.29 -1.86 20.81; H183 7.06 -0.35 21.29", "the path's end": "Al115 7.23 -1.12 14.07; Al121 8.14 1.50 14.38; Al122 9.02 -3.17 14.34; O137 7.04 0.53 15.47; O141 8.63 -1.62 15.15; Al151 9.91 -0.63 15.73; Al154 5.42 1.07 15.89; H158 7.12 -0.88 19.64; Cl163 5.03 0.62 17.94; Cl168 9.66 -0.65 17.89; Zn169 7.83 0.81 17.49; C170 6.83 3.42 18.70; C171 7.80 2.25 18.80; H172 6.97 4.12 19.53; H173 6.96 4.04 17.80; H174 5.79 3.10 18.72; H175 7.58 1.67 19.70; H176 8.83 2.60 18.90; C177 8.40 -2.01 20.98; C178 7.13 -1.24 20.67; H179 8.38 -2.41 22.00; H180 8.54 -2.85 20.30; H181 9.28 -1.37 20.90; H182 6.24 -1.87 20.79; H183 7.01 -0.37 21.33"}, "notes_on_the_results": {"doubts": ["Another proposed path, which might be lower, came to nothing in DFT. A fragment took another site first."]}, "run_times": ["search for the step's paths with the learned potential PET-MAD and D3(BJ) (183 atoms): 8,426 s on 16 vCPUs (AMD EPYC).", "first guesses at the step's saddles with the learned potential PET-MAD and D3(BJ) (183 atoms): 832 s on 16 vCPUs (Intel Xeon).", "searches for saddles and their ends with a learned potential, and not DFT, 3 runs (183 atoms): 38 to 316 s each on one shared H100.", "turning groups about their bonds, with no energies: 3 s on 4 vCPUs (Intel Xeon).", "relaxations with a learned potential, and not DFT, 2 runs (175 to 183 atoms): 43 to 45 s each on one shared H100.", "checks of the proposed structures with the learned potential PET-MAD and D3(BJ), 2 runs (183 atoms): 86 to 349 s each on 8 vCPUs (Intel Xeon).", "r²SCAN+rVV10 relaxation in our DFT code, with the learned potential PET-MAD choosing the steps, 10 runs (168 to 183 atoms): 51 to 336 s each on 16 vCPUs (AMD EPYC, Intel Xeon).", "r²SCAN+rVV10 single point in our DFT code, with a search for lower electronic states, 15 runs (168 to 183 atoms): 84 to 243 s each on 16 vCPUs (AMD EPYC, Intel Xeon).", "r²SCAN+rVV10 relaxation of a molecule in our DFT code, with the learned potential PET-MAD choosing the steps, 3 runs (8 to 15 atoms): 24 to 38 s each on 8 vCPUs (AMD EPYC, Intel Xeon).", "r²SCAN+rVV10 single point of a molecule in our DFT code, with a search for lower electronic states, 3 runs (8 to 15 atoms): 20 to 37 s each on 8 vCPUs (AMD EPYC, Intel Xeon).", "r²SCAN+rVV10 search for saddles and their ends in our DFT code, with the learned potential PET-MAD choosing the steps (183 atoms): 5,997 s on 16 vCPUs (Intel Xeon).", "search for the lowest product with the learned potential PET-MAD and D3(BJ) (183 atoms): 926 s on 16 vCPUs (Intel Xeon).", "rev-vdW-DF2 single point in our DFT code, with a search for lower electronic states, 2 runs (168 to 175 atoms): 41 to 116 s each on 16 vCPUs (AMD EPYC, AMD EPYC 9755).", "RPBE single point in our DFT code, with a search for lower electronic states, 2 runs (168 to 175 atoms): 38 to 46 s each on 16 vCPUs (AMD EPYC, AMD EPYC 9755).", "HSE06-D3(BJ) single point in our DFT code, with a search for lower electronic states, 2 runs (168 to 175 atoms): 17 to 20 s each on one H100.", "ωB97M-V single point in our DFT code, with a search for lower electronic states, 2 runs (168 to 175 atoms): 34 to 46 s each on one H100.", "rev-vdW-DF2 single point of a molecule in our DFT code, with a search for lower electronic states, 2 runs (8 to 15 atoms): 21 s each on 8 vCPUs (AMD EPYC).", "RPBE single point of a molecule in our DFT code, with a search for lower electronic states, 2 runs (8 to 15 atoms): 12 to 15 s each on 8 vCPUs (AMD EPYC).", "HSE06-D3(BJ) single point of a molecule in our DFT code, with a search for lower electronic states, 2 runs (8 to 15 atoms): 26 to 31 s each on 8 vCPUs (AMD EPYC).", "ωB97M-V single point of a molecule in our DFT code, with a search for lower electronic states, 2 runs (8 to 15 atoms): 62 to 85 s each on 8 vCPUs (AMD EPYC).", "rev-vdW-DF2 single points on 6 structures in our DFT code, with a search for lower electronic states (183 atoms): 671 s on 16 vCPUs (Intel Xeon).", "RPBE single points on 6 structures in our DFT code, with a search for lower electronic states (183 atoms): 531 s on 16 vCPUs (Intel Xeon).", "HSE06-D3(BJ) single points on 6 structures in our DFT code, with a search for lower electronic states (183 atoms): 95 s on one H100.", "ωB97M-V single points on 6 structures in our DFT code, with a search for lower electronic states (183 atoms): 233 s on one H100.", "r²SCAN+rVV10 force constants by finite differences in our DFT code, 7 runs (168 to 183 atoms): 639 to 3,202 s each on 16 vCPUs (AMD EPYC, AMD EPYC 9755, Intel Xeon, Intel Xeon 6975P-C).", "r²SCAN+rVV10 force constants by finite differences in our DFT code, 2 runs (8 to 15 atoms): 180 to 362 s each on 8 vCPUs (AMD EPYC)."]}